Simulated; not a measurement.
{"formula": "Be2SeS", "space_group": "P-4m2", "property": "second-order optical susceptibility", "method": {"name": "r²SCAN perturbation theory to third order, for the electrons at low frequency with the ions held", "program": "The DFT code, with our own scripts for the figures over directions", "known_error": "In our tests on 17 crystals with gaps over 1.5 eV in r²SCAN, a main entry was typically 15% from the one measured with infrared light and at worst 3 times it, in NaNO₂, and small entries were far rougher."}, "notes": ["The response has local fields but no excitons, and keeps r²SCAN's own gap, which is about 3.2 eV on its k-mesh, though a mesh can miss the band edges.", "d is half of χ⁽²⁾, in Voigt's notation with x, y and z along a, b and c. Symmetry, and Kleinman's at low frequency, gives the entries that aren't listed, and all change sign in the inverted crystal.", "A powder's d is Kurtz and Perry's root mean square over orientations, which ignores phase matching. The largest d is a size, without its sign.", "Miller's ratio is the powder's d over the cube of the mean linear susceptibility.", "A direction in square brackets is a lattice vector's.", "The remaining notes are on the crystal's structure and ground state.", "The gap in r²SCAN is typically 20 to 30% too narrow, by our tests."], "caution": "The crystal's structure or ground state is in some doubt; see the notes after the results.", "structure": {"cell": {"a": 3.547, "c": 5.013}, "sites": [["Be", "2g", 0, 0.5, 0.2634], ["Se", "1a", 0, 0, 0], ["S", "1c", 0.5, 0.5, 0.5]], "relaxed_in": "r²SCAN", "starting_structure": "a calculated one, made by putting other elements into a structure from the Materials Project or the Crystallography Open Database and relaxing it with the learned potential PET-OMat"}, "values": {"powder_d_pm_per_V": 2.66, "largest_d_with_pump_and_harmonic_polarised_alike_pm_per_V": 3.63, "light_polarised_for_that_d": "along [201]", "d_pm_per_V": {"d31": 3.15}, "refractive_indices_for_light_polarised": {"across c": 2.295, "along c": 2.295}, "miller_ratio_pm_per_V": 0.034}, "ground_state": {"method": "r²SCAN", "program": "dft", "energy_above_hull_meV_per_atom": 16, "magnetic_order": "none"}, "notes_on_the_results": {"notes": ["The remaining notes are on the crystal's structure and ground state.", "Another structure of this formula, one from Alexandria in space group I-42d, lies 6 meV per atom below the crystal."]}, "run_times": {"this_property": ["r²SCAN DFPT Raman tensors and χ⁽²⁾ with their ground state (4 atoms, 75 k-points, 486-point k-mesh for the density and further k-points of its own for the field's response): 34 s on 16 vCPUs (Intel Xeon)."]}}